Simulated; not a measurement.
{"formula": "ZrCoZn4", "space_group": "Pmma", "property": "electric field gradients and quadrupole couplings", "method": {"name": "r²SCAN", "program": "dft", "known_error": "In our tests on 74 crystals, none a known magnet or with a U, 83 quadrupole couplings lay typically 10% from the measured ones, but small ones can be far off, and in four salts with nearly degenerate d orbitals Fe's Mössbauer splittings were mostly 1.6 to 3 times too large."}, "notes": ["The gradients are for atoms at rest. Vzz is the tensor's principal value of largest size. A coupling is the size of eQVzz/h, for the isotope's tabulated quadrupole moment Q (Stone, IAEA, INDC(NDS)-0833, 2021). A site's number counts its element's sites in the structure's order.", "The remaining notes are on the crystal's structure and ground state.", "r²SCAN puts the magnetic metals Cr, Fe and Co too low in energy beside many of their compounds, so one that has been made can seem unstable, most of all where that element is among its competing phases.", "r²SCAN can give a metal moments that are too large, or that the real one lacks, and can choose the wrong order."], "caution": "Some of these results are doubtful; see the notes after them.", "values": {"sites": {"Zr": {"Vzz_1e21_V_per_m2": -1.98, "asymmetry": 0.06, "isotope": "91Zr", "quadrupole_coupling_size_MHz": 8.41, "highest_NQR_line_MHz": 2.52}, "Co": {"Vzz_1e21_V_per_m2": 4.59, "asymmetry": 0.05, "Vzz_axis": "along c (towards a neighbouring Zr)", "isotope": "59Co", "quadrupole_coupling_size_MHz": 46.6, "highest_NQR_line_MHz": 9.99}, "Zn1": {"Vzz_1e21_V_per_m2": -6.62, "asymmetry": 0.16, "isotope": "67Zn", "quadrupole_coupling_size_MHz": 19.5, "highest_NQR_line_MHz": 5.82}, "Zn2": {"Vzz_1e21_V_per_m2": 6.26, "asymmetry": 0.0, "isotope": "67Zn", "quadrupole_coupling_size_MHz": 18.5, "highest_NQR_line_MHz": 5.54}, "Zn3": {"Vzz_1e21_V_per_m2": 5.71, "asymmetry": 0.7, "isotope": "67Zn", "quadrupole_coupling_size_MHz": 16.9, "highest_NQR_line_MHz": 4.69}}}, "structure": {"cell": {"a": 6.791, "b": 4.043, "c": 6.499}, "sites": [["Zr", "2e", 0.25, 0, 0.385], ["Co", "2e", 0.25, 0, 0.7569], ["Zn", "2a", 0, 0, 0], ["Zn", "2f", 0.25, 0.5, 0.0448], ["Zn", "4j", 0.0562, 0.5, 0.6865]], "relaxed_in": "r²SCAN", "starting_structure": "a calculated one from the Alexandria database"}, "ground_state": {"method": "r²SCAN", "program": "dft", "energy_above_hull_meV_per_atom": 58, "magnetic_order": "antiferromagnetic"}, "notes_on_the_results": {"notes": ["By Löwdin's projections, Co's d orbitals hold 8.13 electrons, and dxy + dx²−y² − (dxz + dyz)/2 − dz² is +0.09, with z along the axis of Vzz. These counts move charge from anions to cations, so they compare only between sites with like neighbours, and to about 0.03 electron. A positive imbalance makes Vzz more positive, but uneven p orbitals, which aren't counted, often outweigh it.", "At Zr, Zn1, Zn2 and Zn3, a coarser mesh of k-points may change the gradient by up to a quarter, or by 0.04 × 10²¹ V/m² where it is small.", "The gradients are those of the magnetic state, whose order, uneven filling of the orbitals or slight distortion can give a site a gradient or an asymmetry that the structure's symmetry forbids. Where it makes a site's atoms differ, the largest is given. Vzz runs from +5.41 to +5.71 at Zn3. An NQR line leaves out the hyperfine field of that order, which would split it."]}, "run_times": {"this_property": ["r²SCAN single point with electric field gradients, 2 runs (24 atoms, spin-polarised): 69 s (240 k-points) and 3.5 min (576 k-points) on 16 vCPUs (AMD EPYC).", "r²SCAN single point (24 atoms, 256 k-points, spin-polarised): 2.2 min on 16 vCPUs (AMD EPYC).", "Together these used 1.8 vCPU-hours."]}}